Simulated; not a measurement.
{"formula": "Nb2SnC", "space_group": "P6_3/mmc", "property": "the elastic constants, and the bulk, shear and Young's moduli, in HSE06+D3", "method": {"name": "small strains in HSE06, starting from the crystal as relaxed in HSE06+D3", "program": "dft", "run_in": "HSE06+D3", "as_run": ["The DFT code strained the relaxed crystal in HSE06+D3. Its stresses are corrected for a coarse k-mesh by runs of r²SCAN+rVV10. r²SCAN+rVV10 has next to no gap there, so a second coarse mesh checks that correction."], "in_general": "The crystal is relaxed in HSE06, with D3 dispersion if its ground state is in HSE06+D3 or has layers, chains or molecules, and strained slightly along each independent direction, in its magnetic order. Each cell's atoms are relaxed on a coarse k-mesh, and r²SCAN's change of stress on a fine one corrects for that, except in magnetic, correlated or nearly gapless insulators. The moduli are Hill's means at 0 K. The DFT code relaxes the crystal and each strained cell's atoms, and gives the stresses. Our own scripts combine them and fit the constants.", "caveats": ["Those differ slightly, which adds to the error of any difference between the runs, and can by itself fail a check."]}, "notes": ["The DFT code strained the relaxed crystal in HSE06+D3. Its stresses are corrected for a coarse k-mesh by runs of r²SCAN+rVV10. r²SCAN+rVV10 has next to no gap there, so a second coarse mesh checks that correction."], "structure": {"cell": {"a": 3.195, "c": 13.566}, "sites": [["Nb", "4f", "1/3", "2/3", 0.5838], ["Sn", "2c", "1/3", "2/3", 0.25], ["C", "2a", 0, 0, 0]], "relaxed_in": "HSE06+D3", "starting_structure": "a calculated one from the Materials Project"}, "values": {"bulk_modulus_in_HSE06+D3_in_GPa": 205, "shear_modulus_in_HSE06+D3_in_GPa": 107, "Young's_modulus_in_HSE06+D3_in_GPa": 273}, "notes_on_the_results": {"notes": ["Elastic constants in GPa (atoms relaxed under strains of about 2%, x along a and y in the plane of a and b): C₁₁ = 315, C₁₂ = 119, C₁₃ = 163, C₃₃ = 330, C₄₄ = 141.", "A polycrystal, by Hill's mean: bulk modulus 205 GPa, shear modulus 107 GPa, Young's modulus 273 GPa, Poisson's ratio 0.28.", "With 243 k-points on the coarse mesh in place of 128, the bulk and shear moduli are 205 and 107 GPa, and single strains' stiffnesses move by up to 2%.", "Held at HSE06+D3's lattice and not its own, and with its atoms relaxed, r²SCAN+rVV10 gives a bulk modulus of 223 GPa and a shear modulus of 101 GPa."], "on_the_method": {"caveats": ["With 243 k-points on the coarse mesh in place of 128, the bulk and shear moduli are 205 and 107 GPa, and single strains' stiffnesses move by up to 2%."]}}, "run_times": {"this_calculation": ["r²SCAN+rVV10 relaxation in a fixed cell for the elastic constants, 5 runs (8 atoms, 2,205 k-points): from 12 s (3 steps) to 58 s (6 steps) on 16 vCPUs (AMD EPYC), summing to 2.5 min.", "HSE06+D3 relaxation in a fixed cell for the elastic constants, 4 runs (8 atoms, 128 k-points): from 40 s (4 steps) to 4.2 min (5 steps) on 16 vCPUs, summing to 9.8 min.", "r²SCAN+rVV10 single point for the elastic constants, 8 runs (8 atoms): from 4 s (128 k-points) to 7 s (243 k-points) on 4 vCPUs (AMD EPYC), summing to 41 s.", "r²SCAN+rVV10 single point for the elastic constants, 4 runs (8 atoms, 2,205 k-points): 4 to 47 s each on 16 vCPUs, summing to 72 s.", "HSE06+D3 single point for the elastic constants, 4 runs (8 atoms, 243 k-points): 23 to 99 s each on 16 vCPUs, summing to 3.8 min.", "Together these used 4.6 vCPU-hours."]}}